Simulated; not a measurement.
{"formula": "Mg2Mn2Ta2O9", "space_group": "P-3c1", "property": "magnetic ground state among collinear orders", "method": {"name": "r²SCAN+U (U = 1.7 eV on Mn)", "program": "dft", "known_error": "On oxides and halides with a U in our tests, it told rightly whether a magnet has a net moment or is an antiferromagnet in 158 of 184, missed measured ordered moments by 0.3 μB on average, and gave an order to 10 of 11 that really have none. Its competing phases and elements may have used any of our builds. Put on one zero, their energies agreed within 0.13 meV per atom in nine of ten, but about one magnetic run in fifty ended in another state."}, "notes": ["The moments are spins alone, and a site's is that within a sphere whose radius is about 0.4 of its atom's shortest bond.", "The values with spin–orbit coupling rest on a further run, with no atom moved and the spins started along c. All the others leave it out.", "In our tests on oxides of divalent Mn or Ni, the gap in r²SCAN with a U was mostly too narrow, by up to 1.8 eV."], "caution": "Some of these results are doubtful; see the notes after them.", "structure": {"cell": {"a": 5.226, "c": 14.313}, "sites": [["Mg", "4d", "1/3", "2/3", 0.1907], ["Mn", "4d", "1/3", "2/3", 0.4794], ["Ta", "4c", 0, 0, 0.1456], ["O", "6f", 0.288, 0, 0.25], ["O", "12g", 0.0359, 0.3442, 0.5882]], "relaxed_in": "r²SCAN+U (U = 1.7 eV on Mn)", "starting_structure": "a calculated one from the Materials Project"}, "values": {"magnetic_order": "antiferromagnetic", "kind_of_order_is_decided_in_this_method": true, "net_moment_μB_per_formula_unit": 0.0, "site_moments_μB": {"Mn": [4.2, -4.2]}, "with_spin_orbit": {"sizes_of_spin_moments_μB": {"Mn": 4.2}}, "without_it_on_the_same_k_points": {"sizes_of_spin_moments_μB": {"Mn": 4.2}}, "list_of_orders": [{"order": "the ground state's order (spins opposed in all of the Mn–Mn pairs at 3.09 Å, none at 7.14 Å and all at 7.19 Å)", "energy_meV_per_magnetic_atom": -30}, {"order": "spins opposed in all of the Mn–Mn pairs at 3.09 Å, all at 7.14 Å and none at 7.19 Å", "energy_meV_per_magnetic_atom": -30}, {"order": "spins opposed in 2/3 of the Mn–Mn pairs at 3.09 Å, all at 7.14 Å and 1/3 at 7.19 Å", "energy_meV_per_magnetic_atom": -21}, {"order": "spins opposed in 2/3 of the Mn–Mn pairs at 3.09 Å, none at 7.14 Å and 2/3 at 7.19 Å", "energy_meV_per_magnetic_atom": -21}, {"order": "parallel spins", "energy_meV_per_magnetic_atom": 0}]}, "ground_state": {"method": "r²SCAN+U", "program": "dft", "energy_above_hull_meV_per_atom": 0}, "notes_on_the_results": {"notes": ["By their coarse meshes of k-points, the list's energies can be several meV off.", "Spins are opposed in all of the Mn–Mn pairs at 3.07 Å. The spins form alternating (102) layers, 1.6 to 2.2 Å apart.", "This is the lowest state found from nine collinear starts. The list's distances and energies, per Mn, are from rougher runs with fewer k-points, on the structure relaxed from parallel spins. With the two compared states relaxed and with the full k-points, this state lies 31 meV per Mn below parallel spins. The list leaves out further states, from −15.0 up."]}}